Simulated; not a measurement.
{"what": "One H atom of 5 eV hits bare Mo(110), along the normal, as an ion from a plasma would", "aimed_at": "point 1 of an evenly scattered sequence", "series": "Other records change one of the energy, the projectile, the angle, the aim and the surface.", "method": "Born–Oppenheimer dynamics on r²SCAN forces from plane-wave PAW DFT in VASP, at a cutoff of 400 eV, with the PAW files Mo_sv_GW and H_GW, the Γ point, Gaussian smearing of 0.2 eV and no dipole correction. Our script moved the atoms by velocity Verlet, with a varying time step. The slab was relaxed in r²SCAN, to forces of 0.03 eV/Å, and starts at rest, with no thermal or zero-point motion. The H arrives as a neutral atom with 5 eV far from the surface, and stands for an ion that has been neutralised on its way in. It starts 1.1 Å beyond a bond's length, without spin, which the metal would soon quench, and at the speed that gives the total energy of the spin-polarised atom far away. The atoms at the slab's back are on weak springs, with friction and a mass of at least 16 daltons, so that they take up the shock as a deep solid would. Atoms over 5.4 Å to the side of the first contact have a weaker friction, which takes up what would have spread sideways, unless the projectile has touched them or they're off their sites. Spin-polarised states are tried as atoms come loose, but only for H and for those with two or more unpaired electrons when free, and not always for fast ones, which can be taken out from 1 Å beyond a bond's length. If a trial's state is lower, and the atom or group that gains the moment is loose, that gets the difference back as motion, having been pulled back by too high a state. Otherwise the difference is lost. Whatever comes clear of the slab is taken out of the cell, and its energy is corrected for the rest of its way by calculating it and the slab apart. The run ends 60 fs after the last atom had 1 eV or was on its way out, or at a limit of time or steps. It goes on for up to 510 fs after the hardest collision while a halogen, or a projectile heavier than He, is driven in and most of the energy is potential, since it may then rebound. If a bond has changed, an atom other than H is over 2 Å from its place, or the slab has gained or lost an atom, it's then relaxed with its back held, which is a sudden quench.", "surface": "The slab was cut from the bulk crystal, with 5 atomic layers. The lowest 2 are held at the bulk's places. For this impact it was repeated sideways, to 2.17 times the area. The cell is Mo₁₃₀, over 182 Å², and 8.8 Å thick. Here only 26 atoms count as its back, and the rest are free.", "known_errors": "This is one trajectory, and no yield or mean. The first collision changes smoothly with the aim and the energy, but what leaves and what damage stays can change wholly with a shift of a few tenths of an Å, as a real surface's vibrations would bring. The surface is undamaged, where one under a plasma is soon disordered. The electrons stay in their ground state, so an ion's neutralisation energy and any heating of the electrons are left out. Along the part of its path that lies no more than 1 Å outside the slab, Lindhard and Scharff's formula puts the projectile's loss to them at 0.7 eV (15% of its energy), which is only a rough guide for so slow an atom. For H on a metal the loss to the electrons may well be larger than the loss to the atoms that is calculated here: in simulations with electronic friction, H of 2.76 eV on W(110) gave the atoms only 3 to 16% of its mean loss (Martin-Barrios et al., Phys. Chem. Chem. Phys. 24, 20813 (2022)). The usual cells' sizes and frictions were tested with the learned potential NEP89 and a ZBL repulsion, on 780 impacts of Ar at 25 to 75 eV on 13 surfaces, against cells of about 800 to 1,500 atoms, which for the amorphous ones were wider but no deeper. The projectile's fate was the same in 97%, and the energy that it kept differed by a mean 0.4% of the impact's. Where either cell lost an atom off its top, both lost as many in about 70%. The counts of broken bonds differed by 28% of their mean. This sort of impact hasn't been checked against measurements.", "doubts": ["Some of these results are doubtful; see the notes after them."], "depths": "Depths count down from the host's top, which is the highest atom of its own elements in the slab at rest, outside any loose molecule, and are negative above that. Bonds are judged by distance.", "first_atoms_near_the_line_of_flight_in_r²SCAN": [{"atom": "Mo", "depth_Å": 0.0, "off_the_line_by_Å": 0.87, "bonded_to": "10 Mo", "its_shortest_bond_Å": 2.64, "Bader_charge_e": -0.06}, {"atom": "Mo", "depth_Å": 2.12, "off_the_line_by_Å": 0.84, "bonded_to": "14 Mo", "its_shortest_bond_Å": 2.64, "Bader_charge_e": 0.06}, {"atom": "Mo", "depth_Å": 4.37, "off_the_line_by_Å": 0.87, "bonded_to": "14 Mo", "its_shortest_bond_Å": 2.72, "Bader_charge_e": 0.02}, {"atom": "Mo", "depth_Å": 6.62, "off_the_line_by_Å": 0.84, "bonded_to": "14 Mo", "its_shortest_bond_Å": 2.64, "Bader_charge_e": 0.05}], "outcome_in_r²SCAN": "The H is reflected, and keeps 4.60 eV (91.9% of its energy). Nothing else leaves within 99 fs. No bond is left broken or new.", "the_trajectory_in_r²SCAN": {"fs": 99, "steps": 149, "the_projectile's_greatest_depth_Å": -0.25, "its_closest_approaches_Å": {"Mo": 1.22}, "falls_to_a_lower_electronic_state": ["0.01 eV at 27 fs, of which 0.01 went back into motion"], "what_came_clear": [{"what": "H", "through": "the top", "clear_after_fs": 35, "kinetic_energy_far_away_eV": 4.6, "degrees_from_the_normal": 78, "turned_by_degrees": 102, "cost_of_the_rest_of_its_way_when_taken_out_eV": 0.14}], "greatest_kinetic_energy_of_one_of_the_slab's_atoms_eV": {"Mo": {"in_the_trajectory": 0.11, "from_a_head-on_collision_of_two_free_atoms": 0.21}}, "where_the_energy_is_at_the_end_eV": {"the_motion_of_all_that_left": 4.59, "the_motion_of_all_that_stayed": 0.09, "potential_energy": 0.19, "taken_up_by_friction": 0.01, "lost_in_changes_of_electronic_state": 0.0, "lost_by_the_total's_error": 0.1}, "some_steps": {"columns": ["fs", "the projectile's depth, Å", "its kinetic energy, eV", "its nearest atom, Å", "the slab's kinetic energy, eV", "the potential energy, eV"], "rows": [[0.3, -2.71, 5.73, "Mo 2.85", 0.0, -0.73], [2.1, -2.08, 6.85, "Mo 2.25", 0.0, -1.85], [3.8, -1.44, 7.38, "Mo 1.68", 0.0, -2.4], [5.6, -0.83, 4.23, "Mo 1.24", 0.01, 0.77], [5.9, -0.75, 3.88, "Mo 1.22", 0.01, 1.12], [7.7, -0.48, 6.74, "Mo 1.50", 0.08, -1.84], [9.5, -0.32, 5.94, "Mo 1.43", 0.09, -1.05], [11.5, -0.25, 3.88, "Mo 1.27", 0.13, 0.97], [17.2, -0.79, 5.9, "Mo 1.39", 0.27, -1.19], [22.3, -1.97, 6.77, "Mo 2.15", 0.26, -2.09], [28.0, -2.88, 5.16, "Mo 3.14", 0.24, -0.49], [34.1, -3.48, 4.77, "Mo 3.61", 0.21, -0.07], [75.2, null, null, null, 0.05, 0.25]]}}, "the_hardest_collision": {"about": "The step with the greatest force on the projectile, before anything had left. Its potential energy counts from the slab at rest and the projectile far away, and is a single point in each method on r²SCAN's structures. ", "fs": 5.9, "depth_Å": -0.75, "nearest_atom": "Mo", "distance_Å": 1.22, "r²SCAN_force_eV_per_Å": 19.0, "the_projectile's_kinetic_energy_eV": 3.88, "potential_energy_eV": {"r²SCAN": 1.12, "r²SCAN+rVV10": 1.1, "PBEsol": 1.0, "RPBE": 1.37}, "the_methods'_spread": "0.37 eV, which is 7% of the impact's energy"}, "starting_structure": {"about": "36 atoms at and beneath the first contact, relaxed in r²SCAN. All places are in Cartesian Å, with x and y from the aim, and z from the host's top. The line of flight crosses x = y = 0 at z = 2.00.", "cell": [[8.532, -10.725, 0.0], [13.745, 4.022, 0.0], [0.0, 0.0, 22.8]], "atoms": ["Mo -0.59 -0.64 0.00", "Mo -0.11 2.04 0.00", "Mo 2.26 0.70 0.00", "Mo 1.78 -1.98 0.00", "Mo -2.95 0.70 0.00", "Mo -1.06 -3.32 0.00", "Mo -3.43 -1.98 0.00", "Mo -2.48 3.38 0.00", "Mo 2.73 3.38 0.00", "Mo 4.63 -0.64 0.00", "Mo 0.36 4.72 0.00", "Mo 1.31 -4.66 0.00", "Mo 4.15 -3.32 0.00", "Mo 5.10 2.04 0.00", "Mo -5.33 2.04 0.00", "Mo 0.84 0.03 -2.12", "Mo -1.53 1.37 -2.12", "Mo -2.01 -1.31 -2.12", "Mo 0.36 -2.65 -2.12", "Mo 1.31 2.71 -2.12", "Mo 3.21 -1.31 -2.12", "Mo 3.68 1.37 -2.12", "Mo -1.06 4.05 -2.12", "Mo -4.38 0.03 -2.12", "Mo -2.48 -3.99 -2.12", "Mo -3.90 2.71 -2.12", "Mo 2.73 -3.99 -2.12", "Mo -0.11 -5.33 -2.12", "Mo -0.59 -0.64 -4.37", "Mo -0.11 2.04 -4.37", "Mo 2.26 0.70 -4.37", "Mo 1.78 -1.98 -4.37", "Mo -2.96 0.70 -4.37", "Mo -1.06 -3.32 -4.37", "Mo -3.43 -1.98 -4.37", "Mo -2.48 3.38 -4.37"]}, "notes_on_the_results": {"doubts": ["The total energy's final error, of 0.10 eV (2% of the impact's energy), is over a tenth of the little that the projectile lost."]}, "run_times": ["r²SCAN relaxation in VASP, 2 runs (130 atoms): 4,029 to 4,378 s each on 32 vCPUs (AMD EPYC).", "single points of a free atom or molecule in VASP, in several spin states (r²SCAN) (1 atoms): 30 s on 16 vCPUs (AMD EPYC).", "a leg of a r²SCAN trajectory in VASP, 3 runs (131 atoms): 7,137 to 15,441 s each on 32 vCPUs (AMD EPYC).", "single points in VASP (r²SCAN, r²SCAN+rVV10, PBEsol, RPBE), 2 runs (130 to 131 atoms): 2,103 to 2,795 s each on 32 vCPUs (AMD EPYC, Intel Xeon).", "single points of a free atom or molecule in VASP, in several spin states (r²SCAN, r²SCAN+rVV10, PBEsol, RPBE) (1 atoms): 65 s on 16 vCPUs (AMD EPYC).", "r²SCAN single point in VASP, with Bader's charges by critic2 (130 atoms): 1,314 s on 32 vCPUs (AMD EPYC)."]}